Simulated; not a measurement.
{"film": "Co", "face": "Co(0001)", "precursor": "Co(Me-amd)2", "co_reactants": ["O2", "NH3"], "abbreviations": {"HMe-amd": "N,N'-dimethylacetamidine, C4H10N2", "Me-amd": "N,N'-dimethylacetamidinate, C4H9N2"}, "about": "A calculated cycle of thermal atomic layer deposition (ALD), in growth on one face of the film itself, so it says nothing of nucleation on another material. Its values are calculated, and use a measurement only where they say so. The precursor and the process may never have been tried, and volatility wasn't calculated. * marks an adsorbed species, (g) a gas and (s) a solid. Formulas show which atoms are joined, and no multiple bonds.", "caveat": "In rev-vdW-DF2's tests of this slab with Cl, CO and an adatom, a finer k-mesh than the energies' moved an energy of adsorption by up to 0.02 eV (1.2%), a wider cell (where the site was the same) by 0.01 eV (0.7%), and more held layers by 0.02 eV (0.9%), where the percentages are of those energies' mean size. r²SCAN+rVV10 makes the clean slab a stronger magnet than rev-vdW-DF2 does (1.80 μB an atom against 1.67), and can stand apart on it: counted from CH₄ and H₂, it puts a C atom 0.67 eV higher, against at most 0.13 on the pure metals without spin.", "series": ["Thermal ALD on Co(0001) with O2 and then NH3, in which the metal's precursor changes", "Thermal ALD on Co(0001) from Co(Me-amd)2, in which the co-reactant changes", "Thermal ALD from Co(Me-amd)2 and O2 and then NH3, in which the film or its face changes"], "conditions": "Co(Me-amd)2 at 10 Pa for 2 s, then O2 at 100 Pa for 10 s, then NH3 at 100 Pa for 10 s, each followed by 5 s in vacuum.", "method": {"slab": "The slab was cut from the crystal at rev-vdW-DF2's lattice (a = 2.478, c = 4.003 Å), and is 6.0 Å thick, with its lowest 50% of atoms held. It's a magnet in rev-vdW-DF2, with up to 1.7 μB on an atom, and the learned potentials that proposed its structures take no spin.", "dft": "Plane-wave PAW DFT in our DFT code. Each adsorbed fragment and each step was calculated alone on a slab about 11 to 14 Å wide. Learned potentials proposed poses and paths, and rev-vdW-DF2 gave the structures and the adsorbates' harmonic vibrations. r²SCAN+rVV10, optB88-vdW and RPBE are single points on those. optB88-vdW is close kin to rev-vdW-DF2, so their agreement shows little. RPBE has no dispersion, and can leave a molecule unbound on those structures, which acts as a false barrier to its landing, so its kinetics means little for bulky precursors.", "network": "The steps were listed by rule: the loss of each ligand, the scissions of small fragments, chosen transfers of H and of ligands, and the ways to volatile products. A step outside that list may be faster. A metal complex or silane that any of our cycles doses is taken only in the pose in which it lands, even where a step makes it on the face. Some have a form that is lower by 0.2 to about 2 eV, so such a step can be far too slow. A larger ligand breaks down only by the one or two routes that a rough search with the learned potential PET-MAD found easiest, and takes H in one order. That choice matters: for one Ru precursor, adding other cycles' carbon fragments cut the growth 7 to 600 times, and the precursor's own deposition thousands of times.", "rates": "Harmonic transition-state theory, on the adsorbates' own modes less a saddle's lowest, with those under 50 cm⁻¹ raised to that, and ideal gases with their full entropy. There's no tunnelling, and equivalent paths count once. Diffusion and a molecule's landing in its adsorbed state are assumed to have no barrier. An atom joins or leaves a solid, with no barrier, as a bare adatom. On a flat face a lone one usually lies well above the solid, so the last ligand may leave more easily at a real step or island. A metal atom can also do so with one of the face's O, as at a kink, and in a further run with one halogen. Either can give etching, which may or may not be real. Where DFT's layers of a compound film's own elements, or of Al or Zn, gather into islands, atoms also pass straight between those and the solids, which can speed etching as well as growth, though a step's values are a lone adatom's. Other atoms first have to leave theirs.", "simulation": "Our own mean-field rate equations, with 15 sites a nm² and nothing fitted to measurements, ran from the clean face for up to 100 cycles. Residues can go on building up for thousands, so even a growth that isn't marked as still changing may later fall, or stop. By-products never return, one with a metal, Si or B but no C or H leaves no faster than its vapour pressure in that functional allows (where it isn't also a reactant, and the calculated solids and 100 Pa of O2 can make it up; RPBE's is often many powers of ten above the others', and can give false etching), and the face keeps its structure. In a cycle, residues stay on top and block the face, and a solid that their chemical potentials favour is only noted. The precursor was also run by itself, on the steps that all its cycles on this face share, and once more with its metal's carbides, nitrides, oxides and phosphides free to grow and one atomic layer of the film within reach. Any carbon of its own can also become graphite, with no barrier, in a third such run, and in no other. In those three its own O, and its N except on a nitride, are crowded as its other fragments are. No other solid has a surface of its own, so the model can miss the growth of an oxide that ends a real window. The cycles ended sooner only where they repeated exactly, or were very slow to integrate. Any others are marked as still changing if their deposit varied by over 5% plus 0.005 atoms a nm² in the last 30, unless they swing. A swing's mean can depend on the time steps. Bare foreign adatoms that are under 1e-20 a site name no solid, unless the face also holds islands of them, or bare carbon chains.", "crowding": "A fragment's binding weakens as in DFT's layers of it, or of one with the same two or more atoms other than H, and steeply beyond the densest, which a small cell can make too sharp for a large ligand. Any other, and NH3, is raised by the layer's spreading pressure times its van der Waals footprint, and if it's volatile by at most its binding. Any attraction in DFT's layers is left out, unless single atoms gather into islands. A gas with a calculated vapour pressure counts as volatile above 1e-4 Pa, a sharp switch that can itself start or stop the growth. Only this cycle's own layers lend their curves, so another cycle on this face may crowd the same fragment differently. A molecule that may lie on top of the layer takes almost no room, so one that evaporates slowly can pile up past a layer. A metal complex's saddle is raised as its reactants are, and any other by the mean of its two sides. There are no hydrogen bonds between unlike species, so NH3 and H2O are hindered too much. In 5678 of our rev-vdW-DF2 calculations of a fragment or a saddle in a layer of another, made after this rule was chosen, the mean rise was 0.52 eV, and 0.80 eV by this rule, whose mean error was 0.50 eV (77% of the rises' mean size). 40% of those layers were of O, CO, Cl or F, and 75% on pure metals. A full layer can jam, since a step's products need their whole size in it, which can give a false lack of growth. Growth can be very sensitive to those sizes: making one residue 7% smaller cut one cycle's a hundredfold, and giving fragments that differ only in H their own sizes, in place of one, moved some onsets by over 200 K, in several functionals alike. The model also assumes that H crowds only H, that bare metal atoms crowd only each other, that a co-reactant's own O, N, halogen, Si, B, Al or Zn species crowd only each other (but for O beside a halide or oxide precursor), and that all the rest crowd each other. In DFT's layers those groups do crowd each other. The assumption stands in for a real layer's defects and for reactions on top of it, so the groups' amounts can add up to more than a real face holds. One further run has a single group. Where a layer was calculated in two cells, and its lone fragment binds more strongly in the wider one than in the narrower, that gain is left out, as is any smaller repulsion."}, "checks_against_measurements": ["This model missed our pass mark against published processes (70% of each outcome right, and temperatures within 50 K, better than guessing their median and 75% in order). So did an earlier version, whose cases guided its changes. It ran at its own doses, on flat faces, and is fitted to no case, but wasn't built blind to any. Growth counted, self-limited or not, at any temperature that the paper tried, unless one foreign solid stayed favoured. The figures are rev-vdW-DF2's. Its new cases are too few for a pass. Of 6 processes that grew the metal, it grew it in 3, but all of those are just old cases with one more dose. In 6 that grew an oxide or a nitride, it grew no metal, but nothing else either. For 7 precursors, its temperatures of decomposition were a mean 219 K from the published ones (42% of the absolute temperature; +162 K with its sign), or 120 K (23%; +40 K) if their carbon can become graphite, against 85 K for guessing their median. Many of the published ones are only upper bounds, and one is disputed. On the old cases, which are no test of the changes, it grew the metal in 19 of the 24 that did (RPBE in 4, and rev-vdW-DF2 in 2 if every adsorbate crowds every other), and wrongly in 3 of the 11 that didn't. It was off by 78 K (16%; +58 K) in 18 lowest reported temperatures of growth, against 47 K for guessing, and by 267 K (50%; +255 K) in 8 of decomposition, or 126 K (24%; +37 K) with graphite, against 86 K. Temperatures outside 50 to 650 °C count as those ends, and without graphite 9 of the 15 precursors didn't decompose below 650 °C. Most of the processes that grew the metal burn the ligands of Ru, Rh or Ir, and none confirms the model's growth from a chloride, or of a silicide or an aluminide.", "The model also missed our pass mark on published processes for Co, Cu, Ni, Pt, W and four nitrides, with no silicide or aluminide among them. They were listed beforehand, but the model was then changed after runs on closely related cycles, and a few weren't calculated. In rev-vdW-DF2 it grew the metal in 13 of 15 that did (7 if every adsorbate crowds every other, and 4 in RPBE), though two of those were only a Cu precursor's own decomposition. The count stayed at 13 until more of nitrogen's steps were added, which made it 14, but that came after these results had been seen, so the gain is no test. It grew the metal in just 2 of 12 more that had been set aside as poorer tests. It grew a conducting nitride in 2 of 10 that did, and only from 450 °C. Of 28 that gave an oxide, another nitride or nothing, it wrongly grew the conductor in 11 (4 with that crowding), and nothing in 14. With O₂ or O₃ as the only co-reactant, all 12 processes of Co, Cu, Ni and W really gave oxides, but it gave the metal in 7. It was off by a mean 122 K (23% of the absolute temperature; +89 K with its sign) in 11 lowest reported temperatures of growth, most of all on the nitrides, against 79 K for guessing their median. In 11 temperatures of decomposition, many only bounds and none on Cu or Ni, it was off by 264 K (51%; +264 K), or 135 K (26%; +84 K) with graphite, against 66 K. Those figures count as 650 °C the 2 that didn't grow below that, and the 7 that didn't decompose (1 with graphite).", "Against the tabulated enthalpies of 26 whole reactions of 12 precursors (halides, carbonyls and RuO₄), for each molecule of precursor, the mean absolute error was 1.57 eV (47% of the mean size) in rev-vdW-DF2, 1.59 (47%) in r²SCAN+rVV10, 1.94 (57%) in optB88-vdW and 1.76 (52%) in RPBE. Every one was too far uphill in every method, so the methods' spread doesn't show this error. VASP repeated three of them in all but RPBE, and was a further 0.05 to 0.36 eV uphill (2% to 13% of the error). In rev-vdW-DF2, 93 differences between them of over 0.3 eV (5.1 on average) were 15% off, and 95% had the right sign. So rev-vdW-DF2 missed our pass mark (0.5 eV and 15%). For 3 that burn two precursors' ligands, the mean absolute error was 5.53 eV (8.9% of the mean size) in rev-vdW-DF2, 4.46 (7.1%) in r²SCAN+rVV10, 5.67 (9.1%) in optB88-vdW and 4.88 (7.8%) in RPBE. So rev-vdW-DF2 missed our pass mark (the same).", "Against 15 barriers of small molecules on Ru, Rh, Ir and NiAl, derived from measurements (three are those of functionals that match molecular beams, one of them RPBE), the mean absolute error was 0.41 eV (46% of the mean size) in rev-vdW-DF2, 0.50 (55%) in r²SCAN+rVV10, 0.35 (39%) in optB88-vdW and 0.16 (18%) in RPBE. On average rev-vdW-DF2 put the 7 from the gas 0.56 eV (77%) too low, the 5 splittings on the surface 0.29 eV (31%) too low and the 3 recombinations 0.28 eV (22%) too high. In rev-vdW-DF2, 29 differences between them of over 0.2 eV (0.87 on average) were 58% off, and 86% had the right sign. So rev-vdW-DF2 missed our pass mark (0.2 eV and 25%, with differences under 50% off and 85% right in sign). RPBE met it. Trends between faces are barely tested. No measured case had a halogen, a precursor or a large ligand, or was on Mo or a silicide.", "Against 9 binding energies of H, O and small molecules on Ru, Rh and Ir, derived from measurements, the mean absolute error was 0.33 eV (29% of the mean size) in rev-vdW-DF2, 0.49 (43%) in r²SCAN+rVV10, 0.33 (29%) in optB88-vdW and 0.29 (25%) in RPBE. In rev-vdW-DF2, all of them were too strong. RPBE's error is mostly that of NH₃ and two alkanes, which it binds too weakly or not at all. In rev-vdW-DF2, 7 differences between them of over 0.2 eV (0.61 on average) were 25% off, and 100% had the right sign. So rev-vdW-DF2 missed our pass mark (0.2 eV and 25%, with differences under 50% off and 85% right in sign). Trends between faces are barely tested. No measured case had a halogen, a precursor or a large ligand, or was on Mo or a compound."], "this_network": {"fragments": 88, "steps": {"with a saddle": 173, "with no saddle on their lowest proposed path": 2, "with an estimated top": 1, "left out for want of a value": 1}, "layers": 17, "left_out": ["CH3NH2* → CH3* + NH2*"]}, "how_steps_are_given": "Each functional's list is the reaction energy and the barrier (electronic, in eV), and log10 of the rate constant per second at 200, 300 and 400 °C. All are for the bare face, and count from reactants that lie apart, so crowding changes them. A rate is the constant times each reactant's coverage, and a landing's is for one site at its dose's pressure. The bonds and the prefactor are rev-vdW-DF2's, and the prefactor goes with the electronic barrier at 300 °C. The lists of fastest steps rank only scissions, chosen transfers and desorption, and not additions or most other reverse steps, which may be faster.", "cycle": {"simulation": "rev-vdW-DF2's at 350 °C", "outcome": "self-limited growth", "its last cycle's balance for each Co atom, to two figures, without traces but with side reactions, which an endless supply of gas can make huge": "Co(Me-amd)2(g) + 4.2 O2(g) → Co(s) + 3.8 CO2(g) + 4 HCN(g) + 0.2 CO(g) + 6.3 H2(g) + 0.65 H2O(g)", "route": "One closed route along that cycle's net flows, for one unit of Co. Others run beside it, so its net reaction needn't be the balance. On balance this route takes up no NH3.", "net": {"reaction": "Co(Me-amd)2(g) + 4 O2(g) → Co(s) + 4 CO2(g) + 4 HCN(g) + 7 H2(g)", "electronic energy, and free energy at 200, 300 and 400 °C with each gas at 1 bar, in eV": {"rev-vdW-DF2": [-9.27, -16.94, -18.21, -19.5], "r²SCAN+rVV10": [-8.07, -15.74, -17.01, -18.3], "optB88-vdW": [-9.57, -17.24, -18.51, -19.8], "RPBE": [-10.26, -17.93, -19.2, -20.48]}, "agreement": "The functionals agree on the sign at 300 °C, where they differ by up to 2.19 eV, or 12% of its mean size.", "by_other_methods": {"about": "Enthalpy at 298 K, partly from measurement. The gases and the solid's free atoms are in each method, in Gaussians, with rev-vdW-DF2's vibrations. The atoms condense by their elements' measured enthalpies of sublimation (CRC Handbook, 2000), and a compound forms from its elements in rev-vdW-DF2. It has no spin–orbit coupling, whose lowering of a heavy atom would put deposition further downhill. No rate or simulation uses it. Against the tabulated enthalpies of 12 reductions of gaseous halides and oxides by H₂, the mean absolute error was 0.46 eV (20% of the mean size) in ωB97M-V, 0.55 (23%) in ωB97M(2) and 0.35 (15%) in CCSD(T). So ωB97M-V missed our pass mark (0.5 eV and 15%). On the 26 reactions by which the slabs' methods were checked, the mean absolute error was 0.72 eV (21% of the mean size) in ωB97M-V, 0.85 (25%) in ωB97M(2) and 0.32 (9.4%) in CCSD(T). On the 3 that burn ligands, the mean absolute error was 1.68 eV (2.7% of the mean size) in ωB97M-V, 1.68 (2.7%) in ωB97M(2) and 0.32 (2.1%) in CCSD(T) (on the 1 that gave a value). No scored case had Rh or Ir. The double hybrid ωB97M(2) can break down on Ni and Co complexes: it gives 4.0 eV for Ni(CO)4 → Ni + 4 CO, over twice CCSD(T)'s 1.9. No scored case had Co.", "enthalpy_at_25_°C_eV": {"ωB97M-V": -11.47, "ωB97M(2)": -11.77}}}, "doses": [{"dose": "Co(Me-amd)2", "sum": "Co(Me-amd)2(g) → Co(s) + 4 HCN(g) + 7 H2(g) + 4 C*", "steps": [{"step": "Co(Me-amd)2(g) → Co(Me-amd)2*", "rev-vdW-DF2": [-3.46, 0.0, 3.7, 3.7, 3.7], "r²SCAN+rVV10": [-3.56, 0.0, 3.7, 3.7, 3.7], "optB88-vdW": [-3.42, 0.0, 3.7, 3.7, 3.7], "RPBE": [0.11, 0.11, -9.7, -9.4, -9.1]}, {"step": "Co(Me-amd)2* → Co(CH3NC(CH3)NCH2)(Me-amd)* + H*", "rev-vdW-DF2": [-0.06, 0.66, 7.4, 8.3, 9.0], "r²SCAN+rVV10": [0.13, 0.83, 5.5, 6.8, 7.7], "optB88-vdW": [0.06, 0.78, 6.1, 7.3, 8.1], "RPBE": [0.32, 1.0, 3.8, 5.4, 6.5], "bonds_at_the_saddle": "C–H 1.49 Å", "log10_prefactor": 14.2}, {"step": "Co(CH3NC(CH3)NCH2)(Me-amd)* → Co(Me-amd)* + CH3NC(CH3)NCH2*", "rev-vdW-DF2": [0.12, 0.94, 4.4, 6.2, 7.4], "r²SCAN+rVV10": [-0.26, 0.5, 9.1, 10.0, 10.7], "optB88-vdW": [0.0, 0.89, 4.9, 6.6, 7.7], "RPBE": [-0.83, 0.72, 6.8, 8.1, 9.1], "bonds_at_the_saddle": "Co–N 3.36 Å", "log10_prefactor": 14.4}, {"step": "Co(Me-amd)* → Co* + Me-amd*", "rev-vdW-DF2": [0.01, 0.22, 10.8, 11.1, 11.4], "r²SCAN+rVV10": [-0.04, 0.31, 9.8, 10.4, 10.8], "optB88-vdW": [0.03, 0.2, 11.0, 11.3, 11.6], "RPBE": [0.01, 0.17, 11.2, 11.5, 11.7], "bonds_at_the_saddle": "Co–N 2.85 Å", "log10_prefactor": 13.1}, {"step": "Me-amd* → CH3NC(CH3)NCH2* + H*", "rev-vdW-DF2": [-0.08, 0.61, 8.0, 8.9, 9.5], "r²SCAN+rVV10": [0.13, 0.75, 6.4, 7.6, 8.4], "optB88-vdW": [-0.01, 0.71, 6.9, 8.0, 8.8], "RPBE": [0.08, 0.76, 6.4, 7.5, 8.4], "bonds_at_the_saddle": "C–H 1.53 Å", "log10_prefactor": 14.2}, {"step": "CH3NC(CH3)NCH2* → CH3NC(CH3)NCH* + H*", "times": "2", "rev-vdW-DF2": [-0.24, 0.3, 11.1, 11.5, 11.8], "r²SCAN+rVV10": [-0.26, 0.26, 11.6, 11.9, 12.1], "optB88-vdW": [-0.15, 0.42, 9.9, 10.5, 10.9], "RPBE": [-0.13, 0.43, 9.8, 10.4, 10.8], "bonds_at_the_saddle": "C–H 1.58 Å", "log10_prefactor": 14.2}, {"step": "CH3NC(CH3)NCH* → CH3NC(CH3)NC* + H*", "times": "2", "rev-vdW-DF2": [-0.18, 1.0, 3.0, 4.6, 5.7], "r²SCAN+rVV10": [-0.09, 1.31, -0.3, 1.9, 3.4], "optB88-vdW": [-0.19, 1.11, 1.9, 3.7, 4.9], "RPBE": [-0.34, 1.42, -1.4, 0.9, 2.6], "bonds_at_the_saddle": "C–H 1.62 Å", "log10_prefactor": 13.4}, {"step": "CH3NC(CH3)NC* → CH2NC(CH3)NC* + H*", "times": "2", "rev-vdW-DF2": [0.01, 0.74, 5.8, 7.0, 7.8], "r²SCAN+rVV10": [-0.23, 0.78, 5.4, 6.6, 7.5], "optB88-vdW": [0.17, 0.86, 4.5, 5.9, 6.8], "RPBE": [0.43, 0.99, 3.1, 4.7, 5.8], "bonds_at_the_saddle": "C–H 1.54 Å", "log10_prefactor": 13.5}, {"step": "CH2NC(CH3)NC* → CHNC(CH3)NC* + H*", "times": "2", "rev-vdW-DF2": [-0.24, 0.38, 10.2, 10.7, 11.1], "r²SCAN+rVV10": [0.02, 0.54, 8.5, 9.3, 9.9], "optB88-vdW": [-0.21, 0.42, 9.7, 10.3, 10.8], "RPBE": [-0.25, 0.46, 9.3, 10.0, 10.5], "bonds_at_the_saddle": "C–H 1.59 Å", "log10_prefactor": 14.0}, {"step": "CHNC(CH3)NC* → CNC(CH3)NC* + H*", "times": "2", "rev-vdW-DF2": [-0.55, 0.23, 12.5, 12.8, 13.0], "r²SCAN+rVV10": [-0.6, 0.12, 13.0, 13.1, 13.1], "optB88-vdW": [-0.53, 0.27, 12.1, 12.4, 12.7], "RPBE": [-0.7, 0.07, 13.0, 13.1, 13.1], "bonds_at_the_saddle": "C–H 1.39 Å", "log10_prefactor": 14.8}, {"step": "CNC(CH3)NC* → CNC(CH2)NC* + H*", "times": "2", "rev-vdW-DF2": [0.61, 1.38, -1.5, 0.8, 2.4], "r²SCAN+rVV10": [0.6, 1.53, -3.1, -0.5, 1.3], "optB88-vdW": [0.64, 1.55, -3.3, -0.7, 1.1], "RPBE": [0.74, 2.1, -9.2, -5.5, -3.0], "bonds_at_the_saddle": "C–H 1.53 Å", "log10_prefactor": 13.0}, {"step": "CNC(CH2)NC* → CH2CNC* + CN*", "times": "2", "rev-vdW-DF2": [0.28, 1.16, 0.7, 2.7, 4.1], "r²SCAN+rVV10": [0.17, 1.3, -0.8, 1.5, 3.1], "optB88-vdW": [0.38, 1.28, -0.6, 1.7, 3.2], "RPBE": [0.86, 1.76, -5.8, -2.6, -0.4], "bonds_at_the_saddle": "N–C 1.98 Å", "log10_prefactor": 12.9}, {"step": "CH2CNC* → CH2C* + CN*", "times": "2", "rev-vdW-DF2": [-0.82, 0.32, 10.4, 11.0, 11.4], "r²SCAN+rVV10": [-1.02, 0.19, 11.8, 12.2, 12.4], "optB88-vdW": [-0.85, 0.3, 10.6, 11.2, 11.6], "RPBE": [-0.83, 0.27, 11.0, 11.5, 11.8], "bonds_at_the_saddle": "N–C 1.78 Å", "log10_prefactor": 13.9}, {"step": "CH2C* → CHC* + H*", "times": "2", "rev-vdW-DF2": [-0.21, 0.66, 7.3, 8.3, 8.9], "r²SCAN+rVV10": [-0.42, 0.54, 8.5, 9.3, 9.8], "optB88-vdW": [-0.1, 0.79, 5.9, 7.1, 8.0], "RPBE": [-0.03, 0.85, 5.3, 6.6, 7.5], "bonds_at_the_saddle": "C–H 1.37 Å", "log10_prefactor": 14.0}, {"step": "CHC* → CH* + C*", "times": "2", "rev-vdW-DF2": [0.49, 1.36, -1.0, 1.4, 3.2], "r²SCAN+rVV10": [1.23, 1.84, -6.2, -2.9, -0.5], "optB88-vdW": [0.47, 1.36, -1.1, 1.3, 3.1], "RPBE": [0.66, 1.48, -2.4, 0.3, 2.2], "bonds_at_the_saddle": "C–C 1.91 Å", "log10_prefactor": 13.3}, {"step": "CH* → C* + H*", "times": "2", "rev-vdW-DF2": [0.28, 1.03, 3.3, 5.1, 6.3], "r²SCAN+rVV10": [0.4, 1.22, 1.3, 3.4, 4.9], "optB88-vdW": [0.33, 1.09, 2.7, 4.5, 5.9], "RPBE": [0.44, 1.2, 1.6, 3.6, 5.1], "bonds_at_the_saddle": "C–H 1.66 Å", "log10_prefactor": 14.2}, {"step": "CN* + H* → HCN*", "times": "4", "rev-vdW-DF2": [-0.03, 0.89, 4.2, 5.9, 7.0], "r²SCAN+rVV10": [0.04, 1.07, 2.4, 4.3, 5.7], "optB88-vdW": [-0.03, 0.91, 4.0, 5.7, 6.9], "RPBE": [-0.04, 0.91, 4.0, 5.7, 6.9], "bonds_at_the_saddle": "C–H 1.60 Å", "log10_prefactor": 13.7}, {"step": "HCN* → HCN(g)", "times": "4", "rev-vdW-DF2": [1.91, 1.91, -3.1, 0.4, 2.8], "r²SCAN+rVV10": [2.08, 2.08, -4.9, -1.1, 1.5], "optB88-vdW": [1.76, 1.76, -1.4, 1.7, 3.9], "RPBE": [1.01, 1.01, 6.5, 8.3, 9.5], "log10_prefactor": 17.2}, {"step": "2 H* → H2*, with no saddle by assumption", "times": "7", "note": "Many starts of H2* fell apart as they relaxed on the learned potential PET-MAD, so the simulation lets it split and rejoin with no saddle, beside any path that has one. DFT didn't test that.", "reaction_energy_eV": {"rev-vdW-DF2": 0.81, "r²SCAN+rVV10": 0.94, "optB88-vdW": 0.78, "RPBE": 0.78}}, {"step": "H2* → H2(g)", "times": "7", "rev-vdW-DF2": [0.29, 0.29, 11.6, 12.0, 12.3], "r²SCAN+rVV10": [0.34, 0.34, 11.0, 11.6, 11.9], "optB88-vdW": [0.22, 0.22, 12.4, 12.7, 12.9], "RPBE": [0.02, 0.02, 13.0, 13.1, 13.1], "log10_prefactor": 14.6}, {"step": "Co* → Co(s)", "reaction_energy_eV": {"rev-vdW-DF2": -1.03, "r²SCAN+rVV10": -0.95, "optB88-vdW": -0.98, "RPBE": -0.94}}]}, {"dose": "O2", "sum": "4 O2(g) + 4 C* → 4 CO2(g)", "steps": [{"step": "O2(g) → O2*", "times": "4", "rev-vdW-DF2": [-0.83, 0.0, 5.2, 5.1, 5.1], "r²SCAN+rVV10": [-0.85, 0.0, 5.2, 5.1, 5.1], "optB88-vdW": [-0.87, 0.0, 5.2, 5.1, 5.1], "RPBE": [-0.15, 0.0, 3.5, 3.3, 3.3]}, {"step": "O2* → 2 O*, with no saddle by assumption", "times": "4", "note": "Many starts of O2* fell apart as they relaxed on the learned potential PET-MAD, so the simulation lets it split and rejoin with no saddle, beside any path that has one. DFT didn't test that.", "reaction_energy_eV": {"rev-vdW-DF2": -4.69, "r²SCAN+rVV10": -4.82, "optB88-vdW": -4.71, "RPBE": -4.36}}, {"step": "C* + O* → CO*", "times": "4", "rev-vdW-DF2": [-0.54, 1.74, -5.0, -1.8, 0.5], "r²SCAN+rVV10": [-0.79, 1.6, -3.5, -0.6, 1.5], "optB88-vdW": [-0.55, 1.76, -5.2, -1.9, 0.4], "RPBE": [-0.97, 1.66, -4.1, -1.0, 1.1], "bonds_at_the_saddle": "C–O 1.80 Å", "log10_prefactor": 13.5}, {"step": "CO* + O* → CO2*", "times": "4", "rev-vdW-DF2": [1.2, 1.43, -2.2, 0.5, 2.4], "r²SCAN+rVV10": [1.07, 1.16, 0.7, 2.8, 4.4], "optB88-vdW": [1.15, 1.41, -2.0, 0.6, 2.5], "RPBE": [0.49, 1.3, -0.8, 1.6, 3.3], "bonds_at_the_saddle": "O–C 1.59 Å", "log10_prefactor": 13.0}, {"step": "CO2* → CO2(g)", "times": "4", "rev-vdW-DF2": [0.16, 0.16, 12.5, 12.6, 12.7], "r²SCAN+rVV10": [0.23, 0.23, 11.7, 12.0, 12.1], "optB88-vdW": [0.21, 0.21, 11.9, 12.1, 12.3], "RPBE": [-0.07, 0.0, 13.0, 13.1, 13.1], "log10_prefactor": 14.0}]}]}, "competing_reactions": {"fastest_steps_of_each_reactant_and_ligand": {"Co(Me-amd)2*": [{"step": "Co(Me-amd)2* → Co(CH3NC(CH3)NCH2)(Me-amd)* + H*", "values": "as above"}, {"step": "Co(Me-amd)2* → Co(Me-amd)* + Me-amd*", "rev-vdW-DF2": [0.13, 1.0, 4.1, 5.9, 7.2], "r²SCAN+rVV10": [-0.25, 0.67, 7.6, 8.8, 9.6], "optB88-vdW": [0.07, 0.94, 4.6, 6.4, 7.6], "RPBE": [-0.59, 0.7, 7.3, 8.5, 9.4], "bonds_at_the_saddle": "Co–N 2.70 Å", "log10_prefactor": 14.7}, {"step": "Co(Me-amd)2* + O* → Co(CH3NC(CH3)NCH2)(Me-amd)* + OH*", "rev-vdW-DF2": [0.25, 1.15, 2.7, 4.6, 5.9], "r²SCAN+rVV10": [0.26, 1.0, 4.2, 5.8, 7.0], "optB88-vdW": [0.35, 1.15, 2.6, 4.5, 5.9], "RPBE": [0.57, 1.0, 4.2, 5.9, 7.0], "bonds_at_the_saddle": "C–H 1.47 Å, H–O 1.14 Å", "log10_prefactor": 14.7}, {"step": "Co(Me-amd)2* → Co(Me-amd)2(g)", "rev-vdW-DF2": [3.46, 3.46, -11.6, -5.3, -0.8], "r²SCAN+rVV10": [3.56, 3.56, -12.6, -6.1, -1.6], "optB88-vdW": [3.42, 3.42, -11.2, -4.9, -0.5], "RPBE": [-0.11, 0.0, 13.0, 13.1, 13.1], "log10_prefactor": 25.2}], "O2*": [{"step": "O2* → 2 O*", "note": "Its lowest proposed path had no saddle. Any further barrier is the height of a pose on that path over the lowest one.", "rev-vdW-DF2": [-4.69, 0.0, 13.0, 13.1, 13.1], "r²SCAN+rVV10": [-4.82, 0.0, 13.0, 13.1, 13.1], "optB88-vdW": [-4.71, 0.0, 13.0, 13.1, 13.1], "RPBE": [-4.36, 0.0, 13.0, 13.1, 13.1], "log10_prefactor": 13.1}, {"step": "O2* → O2(g)", "rev-vdW-DF2": [0.83, 0.83, 7.4, 8.8, 9.8], "r²SCAN+rVV10": [0.85, 0.85, 7.2, 8.7, 9.7], "optB88-vdW": [0.87, 0.87, 7.0, 8.5, 9.5], "RPBE": [0.15, 0.15, 13.0, 13.1, 13.1], "log10_prefactor": 16.1}], "NH3*": [{"step": "NH3* → NH3(g)", "rev-vdW-DF2": [0.91, 0.91, 6.7, 8.2, 9.2], "r²SCAN+rVV10": [0.98, 0.98, 6.0, 7.6, 8.7], "optB88-vdW": [0.9, 0.9, 6.8, 8.2, 9.2], "RPBE": [0.41, 0.41, 12.1, 12.6, 12.9], "log10_prefactor": 16.2}, {"step": "NH3* + O* → NH2* + OH*", "rev-vdW-DF2": [0.24, 0.91, 4.0, 5.5, 6.6], "r²SCAN+rVV10": [-0.07, 0.7, 6.2, 7.4, 8.2], "optB88-vdW": [0.25, 0.9, 4.1, 5.6, 6.7], "RPBE": [0.37, 0.96, 3.4, 5.1, 6.2], "bonds_at_the_saddle": "N–H 2.04 Å, H–O 1.00 Å", "log10_prefactor": 13.5}, {"step": "Me-amd* + NH3* → HMe-amd* + NH2*", "rev-vdW-DF2": [0.34, 0.87, 3.3, 4.7, 5.6], "r²SCAN+rVV10": [0.31, 1.04, 1.5, 3.2, 4.3], "optB88-vdW": [0.39, 0.91, 2.8, 4.3, 5.3], "RPBE": [0.67, 1.21, -0.3, 1.7, 3.1], "bonds_at_the_saddle": "N–H 1.48 Å, N–H 1.16 Å", "log10_prefactor": 12.3}, {"step": "NH3* → NH2* + H*", "rev-vdW-DF2": [-0.07, 1.14, 2.2, 4.0, 5.3], "r²SCAN+rVV10": [-0.19, 1.14, 2.2, 4.0, 5.3], "optB88-vdW": [-0.04, 1.2, 1.5, 3.5, 4.8], "RPBE": [0.12, 1.34, 0.1, 2.3, 3.8], "bonds_at_the_saddle": "N–H 1.46 Å", "log10_prefactor": 14.0}], "Me-amd*": [{"step": "Me-amd* → CH3NC(CH3)NCH2* + H*", "values": "as above"}, {"step": "Me-amd* + NH3* → HMe-amd* + NH2*", "values": "as above"}, {"step": "Me-amd* + O* → CH3NC(CH3)NCH2* + OH*", "rev-vdW-DF2": [0.23, 1.25, 1.3, 3.4, 4.8], "r²SCAN+rVV10": [0.25, 1.23, 1.5, 3.5, 5.0], "optB88-vdW": [0.28, 1.32, 0.5, 2.7, 4.3], "RPBE": [0.32, 1.32, 0.5, 2.7, 4.3], "bonds_at_the_saddle": "C–H 1.45 Å, H–O 1.20 Å", "log10_prefactor": 14.3}]}, "the_precursor_alone": {"about": "One dose and purge of the precursor on the clean face at 400 °C, in rev-vdW-DF2's simulation.", "gases_given_off_less_taken_up_per_nm2": {"H2(g)": 25, "HCN(g)": 14, "Co(Me-amd)2(g)": -3.5}, "left_on_each_nm2": {"C*": 14, "C2*": 0.052}, "one_of_its_routes": "Co(Me-amd)2(g) → Co(s) + 4 HCN(g) + 7 H2(g) + 4 C*", "steps": [{"step": "Co(Me-amd)2(g) → Co(Me-amd)2*", "values": "as above"}, {"step": "Co(Me-amd)2* → Co(CH3NC(CH3)NCH2)(Me-amd)* + H*", "values": "as above"}, {"step": "Co(CH3NC(CH3)NCH2)(Me-amd)* → Co(Me-amd)* + CH3NC(CH3)NCH2*", "values": "as above"}, {"step": "Co(Me-amd)* → Co* + Me-amd*", "values": "as above"}, {"step": "Me-amd* → CH3NC(CH3)NCH2* + H*", "values": "as above"}, {"step": "CH3NC(CH3)NCH2* → CH3NC(CH3)NCH* + H*", "times": "2", "values": "as above"}, {"step": "CH3NC(CH3)NCH* → CH3NC(CH3)NC* + H*", "times": "2", "values": "as above"}, {"step": "CH3NC(CH3)NC* → CH2NC(CH3)NC* + H*", "times": "2", "values": "as above"}, {"step": "CH2NC(CH3)NC* → CHNC(CH3)NC* + H*", "times": "2", "values": "as above"}, {"step": "CHNC(CH3)NC* → CNC(CH3)NC* + H*", "times": "2", "values": "as above"}, {"step": "CNC(CH3)NC* → CNC(CH2)NC* + H*", "times": "2", "values": "as above"}, {"step": "CNC(CH2)NC* → CH2CNC* + CN*", "times": "2", "values": "as above"}, {"step": "CH2CNC* → CH2C* + CN*", "times": "2", "values": "as above"}, {"step": "CH2C* → CHC* + H*", "times": "2", "values": "as above"}, {"step": "CHC* → CH* + C*", "times": "2", "values": "as above"}, {"step": "CH* → C* + H*", "times": "2", "values": "as above"}, {"step": "CN* + H* → HCN*", "times": "4", "values": "as above"}, {"step": "HCN* → HCN(g)", "times": "4", "values": "as above"}, {"step": "2 H* → H2*, with no saddle by assumption", "times": "7", "values": "as above"}, {"step": "H2* → H2(g)", "times": "7", "values": "as above"}, {"step": "Co* → Co(s)", "values": "as above"}]}, "by_thermodynamics": {"about": "Each reactant's most favourable overall reaction by itself or with the film, whatever its rate, among the calculated solids and this network's gases, by rev-vdW-DF2's free energy at 300 °C.", "Co(Me-amd)2": {"reaction": "Co(Me-amd)2(g) → Co(s) + 7/2 C(s) + 2 N2(g) + 9/2 CH4(g)", "electronic energy, and free energy at 200, 300 and 400 °C with each gas at 1 bar, in eV": {"rev-vdW-DF2": [-3.82, -7.5, -8.17, -8.82], "r²SCAN+rVV10": [-3.8, -7.48, -8.15, -8.8], "optB88-vdW": [-3.9, -7.58, -8.25, -8.9], "RPBE": [-4.54, -8.22, -8.89, -9.55]}, "agreement": "The functionals agree on the sign at 300 °C, where they differ by up to 0.74 eV, or 9% of its mean size."}, "O2": {"reaction": "3/2 Co(s) + O2(g) → 1/2 Co3O4(s)", "electronic energy, and free energy at 200, 300 and 400 °C with each gas at 1 bar, in eV": {"rev-vdW-DF2": [-4.09, -3.09, -2.89, -2.7], "r²SCAN+rVV10": [-5.02, -4.02, -3.82, -3.63], "optB88-vdW": [-4.46, -3.46, -3.26, -3.07], "RPBE": [-3.03, -2.03, -1.83, -1.63]}, "agreement": "The functionals agree on the sign at 300 °C, where they differ by up to 1.99 eV, or 67% of its mean size."}, "NH3": {"reaction": "NH3(g) → 3/2 H2(g) + 1/2 N2(g)", "electronic energy, and free energy at 200, 300 and 400 °C with each gas at 1 bar, in eV": {"rev-vdW-DF2": [0.84, -0.01, -0.12, -0.24], "r²SCAN+rVV10": [0.99, 0.14, 0.03, -0.09], "optB88-vdW": [0.77, -0.08, -0.19, -0.31], "RPBE": [0.8, -0.05, -0.16, -0.28]}, "agreement": "The functionals disagree on the sign at 300 °C, where they differ by up to 0.22 eV, or 176% of its mean size."}}, "decomposition_in_the_gas": {"method": "Single points in Gaussian bases in our DFT code, on PBE0-D3(BJ) structures, for the single steps that a search with the learned potential OrbMol-v2 found likeliest. Saddles have transition-state theory's rates, and bonds that break without one a ceiling, from rejoining at every collision. The rates are for 10 Pa of the vapour in 100 Pa of N2, and are forward ones alone, so less is lost where the products rejoin. Surfaces, chains and routes of several steps aren't counted, and can be far faster. Against 5 measured rates of silanes' and aluminium alkyls' eliminations at high pressure, the rates were off by a mean factor of 18.1 in ωB97M-V, 19.8 in PBE0-D3(BJ) and 86.0 in r²SCAN-D4. As free-energy barriers, in ωB97M-V, 8 differences between them of over 0.2 eV (0.68 on average) were 29% off, and 100% had the right sign. So ωB97M-V missed our pass mark (tenfold, with differences under 50% off and 85% right in sign). No transition metal's rate was checked, nor the slowing at low pressure. These rates aren't in the simulation.", "Co(Me-amd)2": {"fastest_at_400_°C": "Co(Me-amd)2 → CoH(Me-amd) + CH3NC(CH3)NCH2", "log10 of a ceiling on the calculated channels' forward rate per second at 200, 300 and 400 °C": {"ωB97M-V": [-8.4, -3.3, 0.2], "PBE0-D3(BJ)": [-9.8, -4.4, -0.7], "r²SCAN-D4": [-8.3, -3.6, -0.1], "ωB97M(2)": [-9.2, -4.0, -0.3]}}, "O2": {"fastest_at_400_°C": "O2 → 2 O", "log10 of a ceiling on the calculated channels' forward rate per second at 200, 300 and 400 °C": {"ωB97M-V": [-48.3, -38.7, -32.0], "PBE0-D3(BJ)": [-49.1, -39.4, -32.5], "r²SCAN-D4": [-51.4, -41.2, -34.1], "ωB97M(2)": [-47.9, -38.4, -31.7], "CCSD(T)": [-45.8, -36.6, -30.2]}}, "NH3": {"fastest_at_400_°C": "NH3 → NH2 + H", "log10 of a ceiling on the calculated channels' forward rate per second at 200, 300 and 400 °C": {"ωB97M-V": [-38.2, -29.6, -23.6], "PBE0-D3(BJ)": [-36.8, -28.6, -22.7], "r²SCAN-D4": [-36.3, -28.1, -22.3], "ωB97M(2)": [-38.4, -29.8, -23.8], "CCSD(T)": [-37.9, -29.4, -23.5]}}}}, "simulated_growth": {"about": "Simulated every 25 °C. Growth is the metal's atoms a nm² in the last cycle, and counts from 0.15. It's unlimited, as in chemical vapour deposition, if it's over 30 or if a dose of the precursor by itself still deposits over a quarter as much after 200 to 1,900 s of it, on the shared steps, which lack any traps or routes that this cycle's add. That deposit may then still be changing, by tenfold or more. What one reactant deposits otherwise is named at about that share, and etching is a net loss of the metal. Such rates assume an endless supply of gas. Self-limited growth needn't be saturated, since the cycle may clear the residues that stop a reactant by itself. A window is where growth is self-limited, the metal's share of the deposit is within 9 at.% of the film's, the precursor doesn't go on depositing with its residues, and no foreign solid is named. One is named only if it's favoured at the end of every dose (in unlimited growth, of the precursor's), among the elements and the incomplete set of compounds, nearly all binary, that were calculated. The face also has to hold over one atom a nm² of each of its foreign elements, even if only in whole ligands, so a solid may be favoured within a window too. Of several, the one that gains most for each of its atoms is named, though another may be more stable. All four functionals put every checked deposition from a halide, a carbonyl or RuO4 too far uphill, by about half of its enthalpy's mean size, so a lack of growth, or etching, may be false even where they agree.", "doubt": "With no Hubbard U, rev-vdW-DF2 forms CoO from its elements with a static energy of -1.58 eV, 32% less in size than r²SCAN+rVV10's -2.33, so it may miss an oxide. The precursor's carbon has no sink in the model's main runs, so any that stays shuts the face, and limits the growth by assumption. A lack of deposition by the precursor alone, or a window's upper end, is therefore no sign that it's stable. In the other limit, if its carbon can also become graphite with no barrier, which may be too easy, the precursor alone first goes on depositing at 250 °C in rev-vdW-DF2. Only bare C atoms and chains become graphite, so any other fragments can jam the face, and delay that by over 100 K. CoO leaves as fast as its vapour pressure in the model allows at 650 °C in RPBE. That rate is an upper bound, and the pressure can be several powers of ten off, so any etching, onset or end of growth there is unsure. Each functional takes free Co(Me-amd)2 at its own lowest spin, with 1 unpaired electron in rev-vdW-DF2, but 3 in r²SCAN+rVV10. On the face they all began from rev-vdW-DF2's spin, so one that favours another may bind it too weakly, by up to several tenths of an eV. Near or below the simulated amounts of C* and CN*, DFT's layers rebuild the face or react, so their saturation is unsure, and a real face may go on reacting. Whether rev-vdW-DF2 has a window rests on which adsorbates are assumed to crowd each other.", "rev-vdW-DF2": {"outcomes": {"50 to 225 °C": "no growth of Co, with solid Co3O4 favoured", "250 to 275 °C": "self-limited growth, with solid Co3O4 favoured", "300 to 650 °C": "self-limited growth"}, "°C": [100, 150, 200, 250, 300, 350, 400], "Co in a cycle": [0, 0, 0, 1.3, 2.4, 4.4, 4.6], "Co from the precursor alone, with no sink for its carbon": [0, 0, 0, 0, 0, 0, 0], "Co from the precursor alone, if its residues can form solids, and its carbon graphite, with no barrier": [0, 0, 0, 0.4, 1.8, 12, 78], "C left in broken ligands by its first dose": [12, 12, 12, 11, 9.8, 14, 14], "at_225_°C_where_the_cycles_give_no_growth": {"left_on_each_nm2": {"O*": 16, "CoO(Me-amd)*": 2.1}, "most_limiting_step": "The face is still slowly filling with C, of which the doses remove less than they bring."}}, "r²SCAN+rVV10": {"outcomes": {"50 to 350 °C": "no growth of Co, with solid Co3O4 favoured", "375 to 650 °C": "self-limited growth"}, "°C": [100, 150, 200, 250, 300, 350, 400], "Co in a cycle": [0, 0, 0, 0, 0, 0, 2.9], "Co from the precursor alone, with no sink for its carbon": [0.0061, 0, 0, 0, 0, 0, 0], "Co from the precursor alone, if its residues can form solids, and its carbon graphite, with no barrier": [0.0061, 0, 0, 0.0067, 0.32, 2.2, 9.3], "C left in broken ligands by its first dose": [12, 12, 12, 12, 12, 8.2, 9.5], "at_350_°C_where_the_cycles_give_no_growth": {"left_on_each_nm2": {"O*": 14, "CoO(Me-amd)*": 1.3, "CH3C(O)NC*": 1.3, "CN*": 0.71}, "most_limiting_step": "Co(Me-amd)* → Co* + Me-amd*, in the dose and purge of Co(Me-amd)2. Its barrier on the bare face is 0.31 eV. Made ten times faster both ways, it raises the growth a few cycles later from 0.0002 to 0.0016, the most of 62 tried that pile up no residue. Over the last 20 of 200 more cycles the mean growth is 0.0021 with that haste, and 0.00032 without. It makes a bare adatom, which real growth may not need."}}, "optB88-vdW": {"outcomes": {"50 to 250 °C": "no growth of Co, with solid Co3O4 favoured", "275 to 325 °C": "self-limited growth, with solid Co3O4 favoured", "350 to 650 °C": "self-limited growth"}, "°C": [100, 150, 200, 250, 300, 350, 400], "Co in a cycle": [0, 0, 0, 0, 1.7, 3.4, 4.7], "Co from the precursor alone, with no sink for its carbon": [0, 0, 0, 0.02, 0, 0, 0], "Co from the precursor alone, if its residues can form solids, and its carbon graphite, with no barrier": [0, 0, 0, 0.052, 0.79, 2.6, 14], "C left in broken ligands by its first dose": [12, 12, 12, 12, 10, 11, 14], "at_250_°C_where_the_cycles_give_no_growth": {"left_on_each_nm2": {"O*": 14, "CoO(Me-amd)*": 2.1}, "most_limiting_step": "Co(Me-amd)* → Co* + Me-amd*, in the dose and purge of Co(Me-amd)2. Its barrier on the bare face is 0.20 eV. Made ten times faster both ways, it raises the growth a few cycles later from 1.9e-05 to 0.00016, the most of 4 tried that pile up no residue. Over the last 20 of 200 more cycles the mean growth is 0.00016 with that haste, and 1.9e-05 without. It makes a bare adatom, which real growth may not need."}}, "RPBE": {"outcomes": {"50 to 500 °C": "no growth of Co, with solid Co3O4 favoured", "525 to 650 °C": "no growth of Co"}, "°C": [100, 150, 200, 250, 300, 350, 400], "Co in a cycle": [0, 0, 0, 0, 0, 0, 0], "Co from the precursor alone, with no sink for its carbon": [0, 0, 0, 0, 0, 0, 0], "Co from the precursor alone, if its residues can form solids, and its carbon graphite, with no barrier": [0, 0, 0, 0, 0, 0, 0], "C left in broken ligands by its first dose": [0, 0, 0, 0, 0, 0, 0], "at_400_°C_where_the_cycles_give_no_growth": {"left_on_each_nm2": {"O*": 9.6}}}, "rev-vdW-DF2, if every adsorbate crowds every other": {"50 to 250 °C": "no growth of Co, with solid Co3O4 favoured", "275 to 300 °C": "no growth of Co, with solid C favoured", "325 to 525 °C": "no growth of Co, with solid Co3O4 favoured", "550 °C": "no growth of Co", "575 to 650 °C": "self-limited growth"}}, "one_simulated_cycle": {"about": "Cycle 13 of rev-vdW-DF2's simulation at 350 °C, on each nm². Only the largest amounts are given.", "doses": [{"dose": "Co(Me-amd)2", "gases_given_off_less_taken_up": {"H2(g)": 28, "HCN(g)": 18, "Co(Me-amd)2(g)": -4.4, "CO2(g)": 2.9, "H2O(g)": 2.8, "CO(g)": 0.9}, "left_after_its_purge": {"C*": 14, "O*": 4.4, "C2*": 0.089}}, {"dose": "O2", "gases_given_off_less_taken_up": {"O2(g)": -19, "CO2(g)": 14}, "left_after_its_purge": {"O*": 14}}, {"dose": "NH3", "gases_given_off_less_taken_up": {"O2(g)": 0.073}, "left_after_its_purge": {"O*": 14}}]}, "simulated_window_up_to_400_°C": {"rev-vdW-DF2": "300 to 400 °C", "r²SCAN+rVV10": "375 to 400 °C", "optB88-vdW": "350 to 400 °C", "RPBE": "none", "agreement": "The functionals disagree on whether there is one.", "rev-vdW-DF2, if every adsorbate crowds every other": "none", "rev-vdW-DF2, if the steps whose tops weren't found have no barrier": "300 to 400 °C", "what the precursor's own deposition leaves of each window if its carbon can also become graphite with no barrier": {"rev-vdW-DF2": "none", "r²SCAN+rVV10": "none", "optB88-vdW": "none"}, "caveat": "Within rev-vdW-DF2's window, a long dose of the precursor by itself favours solid C. It might go on decomposing on that solid, which the model can't show, so a real window may end far lower.", "solids_within_a_cycle": "At 350 °C rev-vdW-DF2 favours solid C after Co(Me-amd)2, by 0.81 eV an atom; and Co3O4 after O2, by 0.69 eV an atom; and Co3O4 after NH3, by 0.47 eV an atom. The model keeps such atoms on top, for another dose to remove, so a real film may be less pure, or that solid.", "self-limited growth, without the window's other conditions": {"rev-vdW-DF2": "250 to 400 °C", "r²SCAN+rVV10": "375 to 400 °C", "optB88-vdW": "275 to 400 °C", "RPBE": "none"}}}